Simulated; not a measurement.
{"formula": "RbAu5", "space_group": "P6/mmm", "property": "orbital make-up of the electronic states", "method": {"name": "r²SCAN, with Löwdin's projections of the states", "program": "our DFT code", "known_error": "In our tests on 61 crystals, our DFT code and VASP agreed within 0.05 eV on a centre and 1 point on a share nine times in ten, but another choice of orbitals often changes a share by 10 to 60% of itself, and typically moves a centre by 0.1 eV, or by 0.3 for an early metal's d and 0.7 for a metal's p."}, "notes": ["Our DFT code projects the states on free atoms' orbitals, made orthogonal by Löwdin's method, and our own script averages over energy, so counts and shares are approximate.", "A shell's centre is the mean energy of the middle 80% of its filled states, over all its element's atoms, and its marks are the means around their 10% and 90% points. Its count includes its share of the bonds, so a formally empty shell has one too.", "Energies are from the Fermi level, and states are counted down to −12 eV, or −17 for Rb 4p. A shell may have gaps between its marks, so its centre is a mean and needn't be a level. Weight in a distant band can pull a mark far out, and the centre too.", "Densities of states are of both spins, and are converged to about 5%, except beside narrow peaks and in dips. Those at the Fermi level are averaged over about 0.1 eV, so beside a steep edge they take in its tail.", "The empty d shell of Rb isn't projected on, though those of Ca, Sr and Ba are. So the other atoms' figures take in part of that weight, and can read up to about a fifth higher than they would beside one of those three.", "These states are calculated without spin–orbit coupling, which would split Au 5d and Rb 4p."], "caution": "Some of these results are doubtful; see the notes after them.", "structure": {"cell": {"a": 5.843, "c": 4.461}, "sites": [["Rb", "1a", 0, 0, 0], ["Au", "2c", "1/3", "2/3", 0], ["Au", "3g", 0.5, 0, 0.5]], "relaxed_in": "r²SCAN", "starting_structure": "a measured one from the Crystallography Open Database"}, "values": {"filled_shells": {"Rb 4p": {"electrons_per_atom": 6.0, "centre_eV": -11.61, "lower_mark_eV": -11.7, "upper_mark_eV": -11.2}, "Au 5d": {"electrons_per_atom": 9.8, "centre_eV": -4.27, "lower_mark_eV": -6.1, "upper_mark_eV": -2.6}}, "states_at_the_fermi_level_per_eV_per_atom": 0.22, "mean_states_per_eV_per_atom_in_ranges_from_the_fermi_level": {"−1.5 to 0 eV": 0.19, "−0.3 to 0 eV": 0.21, "0 to 0.3 eV": 0.23, "0 to 1.5 eV": 0.31}, "shares_at_the_fermi_level_percent": {"Au 5d": 26, "the rest": 74}, "states_at_the_fermi_level_per_eV_per_atom_of_its_element": {"Au 5d": 0.069}}, "ground_state": {"method": "r²SCAN", "program": "our DFT code", "energy_above_hull_meV_per_atom": 0, "magnetic_order": "none"}, "notes_on_the_results": {"notes": ["Within 1.5 eV of the Fermi level the density of states, per eV and atom and averaged over about 0.1 eV, is highest (0.39) at +1.35 eV. Within 1.5 eV of the Fermi level it is lowest (0.16) at −1.05 eV.", "The rest of the states lies in shells that aren't named, such as most elements' outer s, or in no orbital, as between the atoms. At the Fermi level it is so large that the named shells are a poor description. Most metals' empty p shells aren't projected on, so their neighbours' counts and shares take in part of that weight."]}, "run_times": {"this_property": ["Our DFT code, r²SCAN single point with density of states (6 atoms, 392 k-points, 2,535-point k-mesh for the density of states): 25 s on 4 vCPUs (AMD EPYC)."]}}